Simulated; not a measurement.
{"formula": "CaZnCo2F8", "space_group": "Cmmm", "property": "band gap", "method": {"name": "HSE06, without phonons or spin–orbit coupling", "program": "dft", "known_error": "In our tests on 44 magnetic insulators of 3d metals, HSE06 missed the measured gap, mostly an edge of absorption, by 0.7 eV on average, and was usually too wide."}, "notes": ["Whether the gap is direct is judged in the zone of the magnetic cell, which is twice as large as the crystal's primitive cell and folds its bands.", "Excitations within a partly filled d shell can absorb light far below this gap.", "The remaining notes are on the crystal's structure and ground state.", "r²SCAN+U can choose the wrong magnetic order, or give one to a crystal that really has none."], "structure": {"cell": {"a": 6.764, "b": 6.857, "c": 6.523}, "sites": [["Ca", "2a", 0, 0, 0], ["Zn", "2d", 0, 0, 0.5], ["Co", "4l", 0, 0.5, 0.2588], ["F", "4i", 0, 0.3212, 0], ["F", "4j", 0, 0.3027, 0.5], ["F", "8o", 0.2025, 0, 0.2707]], "relaxed_in": "r²SCAN+U (U = 2.3 eV on Co)", "starting_structure": "a calculated one from the Alexandria database"}, "values": {"band_gap_eV": 5.16, "gap_type": "direct", "least_direct_gap_eV": 5.16, "sizes_of_the_largest_moments_within_atomic_spheres_μB": {"Co": 2.65}}, "ground_state": {"method": "r²SCAN+U", "program": "dft", "energy_above_hull_meV_per_atom": 37, "band_gap_eV": 3.99, "magnetic_order": "antiferromagnetic"}, "run_times": {"this_property": ["HSE06 single point with band energies (24 atoms, 16 k-points, bands at 2 k-points, spin-polarised): 44 s on 16 vCPUs (AMD EPYC)."]}}